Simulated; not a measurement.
{"formula": "TlAm2F8", "space_group": "C2/m", "property": "band gap", "method": {"name": "HSE06, without phonons or spin–orbit coupling", "program": "dft", "known_error": "In our tests HSE06 left no gap in two magnets that are measured to have one of about 1 eV or more."}, "notes": ["The calculation keeps the crystal's symmetry, so it could miss a gap that needs orbitals or charges to order, or atoms to pair.", "The remaining notes are on the crystal's structure and ground state.", "Nearly all the compounds of Am from which the hull is built are copies of like elements' compounds, so a missing competing phase is likelier than usual.", "A partly filled 5f shell has several states in r²SCAN, and a calculation can end in one that is up to 0.1 eV per atom above the lowest, with another gap and another ranking of the magnetic orders. In our tests against measurement, r²SCAN bound trivalent americium too weakly, by about 0.8 eV for each Am atom, and tetravalent by 0.4. So it can make americium divalent where it really isn't.", "The ground state's moments on americium are the spins alone, without the orbital moments that spin–orbit coupling brings. In trivalent americium, the usual kind, the orbital moment cancels the spin, so americium may really have no moment.", "r²SCAN can give a metal moments that are too large, or that the real one lacks, and can choose the wrong order."], "caution": "The crystal's structure or ground state is in some doubt; see the notes after the results.", "structure": {"cell": {"a": 7.119, "b": 10.987, "c": 4.442, "beta": 97.62}, "sites": [["Tl", "2a", 0, 0, 0], ["Am", "4h", 0, 0.3242, 0.5], ["F", "4g", 0, 0.2802, 0], ["F", "4i", 0.3911, 0, 0.2485], ["F", "8j", 0.187, 0.1492, 0.5726]], "relaxed_in": "r²SCAN", "starting_structure": "a guess, made by putting other elements into another crystal's structure, with its cell estimated from like compounds, by learned potentials and a fit to DFT's volumes"}, "values": {"band_gap_eV": 0.0}, "ground_state": {"method": "r²SCAN", "program": "dft", "energy_above_hull_meV_per_atom": 9, "band_gap_eV": 0.0, "band_gap_with_spin_orbit_eV": 0.0, "magnetic_order": "antiferromagnetic", "kind_of_order_is_decided_in_this_method": false}, "notes_on_the_results": {"notes": ["The remaining notes are on the crystal's structure and ground state.", "The magnetic order is undecided, since the lowest states are too close to rank with confidence.", "The ground state's Fermi level lies about 0.1 eV above a gap of about 0.3 eV, with 2 electrons between them for every 22 atoms, and about 0.1 eV below a gap of about 0.5 eV, with 2 holes between them for every 22 atoms. r²SCAN puts the filled 5f levels of americium too high and the empty ones too low, which can close a gap. Such salts are usually insulators, so the real crystal may well have a gap."]}, "run_times": {"this_property": ["HSE06 single point with band energies (22 atoms, 48 k-points, bands at 5 k-points, spin-polarised): 23 min on 16 vCPUs (Intel Xeon).", "HSE06 single point with band energies (22 atoms, 48 k-points, bands at 5 k-points, spin-polarised): 12 min on 32 vCPUs (Intel Xeon).", "PBEsol+U single point, 3 runs (22 atoms, 8 k-points, spin-polarised): 34 to 41 s each on 4 vCPUs (Intel Xeon), summing to 1.9 min.", "PBEsol+U search for the lowest filling of the orbitals (22 atoms, 8 k-points, spin-polarised, light settings): 2.4 min on 4 vCPUs (Intel Xeon).", "Together these used 13 vCPU-hours."]}}